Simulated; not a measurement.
{"formula": "SrAg5In7", "space_group": "Imm2", "property": "Bader charges", "method": {"name": "r²SCAN, with Bader's analysis of the density", "program": "our DFT code", "known_error": "In our tests on over 100 crystals, our DFT code's and VASP's mean charges of an element differed by 0.01 e in the median, and by about 0.3 e at most, in perchlorates, where our DFT code's match a calculation with all the electrons."}, "notes": ["Sites are numbered by element in the order of the structure's list, and are given only where an element's atoms differ by 0.05 e or more.", "A Bader charge is not an oxidation state: in a salt it's usually smaller, and in an alloy it also counts how the atoms share the space.", "Our own script averages the atoms' charges, and gives any maximum of the density on a bond between two like atoms of a non-metal or metalloid to those atoms.", "Electrons between the atoms, as in an electride, count as an atom's unless the density has a maximum there."], "structure": {"cell": {"a": 5.868, "b": 9.97, "c": 9.882}, "sites": [["Sr", "2a", 0, 0, 0], ["Ag", "2b", 0, 0.5, 0.2777], ["Ag", "8e", 0.2482, 0.2483, 0.7487], ["In", "2a", 0, 0, 0.3505], ["In", "2a", 0, 0, 0.6534], ["In", "2b", 0, 0.5, 0.7282], ["In", "4d", 0, 0.2943, 0.4934], ["In", "4d", 0, 0.3471, 0.0083]], "relaxed_in": "r²SCAN", "starting_structure": "a calculated one from the Alexandria database"}, "values": {"mean_charges_e": {"Sr": 1.35, "Ag": -0.33, "In": 0.04}, "charges_of_unlike_sites_e": {"In1": -0.02, "In2": 0.07, "In3": 0.01, "In4": 0.06, "In5": 0.07}, "mean_basin_volumes_Å3": {"Sr": 20.4, "Ag": 20.7, "In": 23.6}}, "ground_state": {"method": "r²SCAN", "program": "our DFT code", "energy_above_hull_meV_per_atom": 10, "magnetic_order": "none"}, "run_times": {"this_property": ["Our DFT code, r²SCAN single point with Bader charges (13 atoms, 320 k-points): 23 s on 16 vCPUs (AMD EPYC)."]}}